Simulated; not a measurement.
{"formula": "ZrTa2B6", "space_group": "P6/mmm", "property": "orbital make-up of the electronic states", "method": {"name": "r²SCAN, with Löwdin's projections of the states", "program": "our DFT code", "known_error": "In our tests on 61 crystals, our DFT code and VASP agreed within 0.05 eV on a centre and 1 point on a share nine times in ten, but another choice of orbitals often changes a share by 10 to 60% of itself, and typically moves a centre by 0.1 eV, or by 0.3 for an early metal's d and 0.7 for a metal's p."}, "notes": ["Our DFT code projects the states on free atoms' orbitals, made orthogonal by Löwdin's method, and our own script averages over energy, so counts and shares are approximate.", "A shell's centre is the mean energy of the middle 80% of its filled states, over all its element's atoms, and its marks are the means around their 10% and 90% points. Its count includes its share of the bonds, so a formally empty shell has one too.", "Energies are from the Fermi level, and states are counted down to −17 eV. A shell may have gaps between its marks, so its centre is a mean and needn't be a level. Weight in a distant band can pull a mark far out, and the centre too.", "Densities of states are of both spins, and are converged to about 5%, except beside narrow peaks and in dips. Those at the Fermi level are averaged over about 0.1 eV, so beside a steep edge they take in its tail.", "The rest of the states lies in shells that aren't named, such as most elements' outer s, or in no orbital, as between the atoms. Most metals' empty p shells aren't projected on, so their neighbours' counts and shares take in part of that weight.", "These states are calculated without spin–orbit coupling, which would split Ta 5d."], "values": {"filled_shells": {"Zr 4d": {"electrons_per_atom": 3.1, "centre_eV": -4.76, "lower_mark_eV": -10.4, "upper_mark_eV": -1.1}, "Ta 5d": {"electrons_per_atom": 3.9, "centre_eV": -4.71, "lower_mark_eV": -10.2, "upper_mark_eV": -0.9}, "B 2p": {"electrons_per_atom": 2.5, "centre_eV": -6.27, "lower_mark_eV": -10.9, "upper_mark_eV": -3.4}}, "states_at_the_fermi_level_per_eV_per_atom": 0.24, "mean_states_per_eV_per_atom_in_ranges_from_the_fermi_level": {"−1.5 to 0 eV": 0.16, "−0.3 to 0 eV": 0.22, "0 to 0.3 eV": 0.28, "0 to 1.5 eV": 0.36}, "shares_at_the_fermi_level_percent": {"Ta 5d": 55, "B 2p": 25, "Zr 4d": 16, "the rest": 4}, "states_at_the_fermi_level_per_eV_per_atom_of_its_element": {"Zr 4d": 0.34, "Ta 5d": 0.58, "B 2p": 0.09}}, "structure": {"cell": {"a": 5.395, "c": 3.376}, "sites": [["Zr", "1a", 0, 0, 0], ["Ta", "2c", "1/3", "2/3", 0], ["B", "6k", 0.3361, 0, 0.5]], "relaxed_in": "r²SCAN", "starting_structure": "a calculated one from the Alexandria database"}, "ground_state": {"method": "r²SCAN", "program": "our DFT code", "energy_above_hull_meV_per_atom": 38, "magnetic_order": "none"}, "notes_on_the_results": {"notes": ["Within 1.5 eV of the Fermi level the density of states, per eV and atom and averaged over about 0.1 eV, is highest (0.41) at +1.15 eV. Within 1.5 eV of the Fermi level it is lowest (0.052) at the lower end of that range."]}, "run_times": {"this_property": ["Our DFT code, r²SCAN single point with density of states (9 atoms, 704 k-points, 3,724-point k-mesh for the density of states): 19 s on 4 vCPUs (AMD EPYC)."]}}